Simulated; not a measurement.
{"formula": "ScRh2Al", "space_group": "Fm-3m", "property": "phonon-limited electrical resistivity", "method": {"name": "Harmonic phonons and their coupling to the electrons by linear response in r²SCAN, without spin–orbit coupling, and then the Boltzmann equation, whose result our own script scales to the converged plasma energy", "program": "dft", "known_error": "In our tests it gave 0.35 to 1.6 times the measured resistivities of 37 compounds, and typically 0.85 times."}, "notes": ["The mesh of phonons stands for a supercell 13 Å wide. The electrons' smearing of 0.4 eV, with which the phonons were calculated, can hide a weak charge-density wave. For the sums over the Fermi surface, the phonons and their coupling were interpolated onto a much denser mesh.", "The wire is a square one along an edge of the cubic cell, whose walls scatter every electron diffusely. Wires in other directions may differ: in our two tests on cubic metals, they gave up to 7% more in NiAl, and about twice as much in ReO₃.", "In our tests on 20 superconductors, λ in r²SCAN was typically 1.5 times the value inferred from experiment."], "caution": "Some of these results are doubtful; see the notes after them.", "structure": {"cell": {"a": 6.184}, "sites": [["Sc", "4a", 0, 0, 0], ["Rh", "8c", 0.25, 0.25, 0.25], ["Al", "4b", 0.5, 0.5, 0.5]], "relaxed_in": "r²SCAN", "starting_structure": "a calculated one from the Open Quantum Materials Database"}, "values": {"resistivity_300K_microohm_cm": 7.4, "resistivity_rise_300K_percent_per_K": 0.39, "resistivity_77K_microohm_cm": 0.85, "resistivity_of_8nm_wire_along_best_of_three_axes_300K_microohm_cm": 60, "current_weighted_mean_free_path_300K_nm": 57, "drude_lifetime_300K_fs": 85, "electronic_thermal_conductivity_by_wiedemann_franz_300K_W_per_m_K": 99, "plasma_energy_eV": 2.8, "root_mean_square_fermi_speed_1e6_m_per_s": 0.63, "states_of_both_spins_at_fermi_level_per_eV_per_atom": 0.11, "electron_phonon_coupling_lambda": 0.05, "transport_electron_phonon_coupling": 0.05, "phonon_energy_below_which_half_of_the_transport_coupling_lies_meV": 22, "phonon_energy_below_which_half_of_the_resistivity_at_77K_lies_meV": 18}, "ground_state": {"method": "r²SCAN", "program": "dft", "energy_above_hull_meV_per_atom": 0, "magnetic_order": "none"}, "notes_on_the_results": {"notes": ["In μΩ cm, the resistivity is 1207 times the transport coupling, λ_tr, over the square of the plasma energy in eV, times 0.92 for how fully 300 K excites the phonons, and times 0.98 for the rest: the current favours the states that scatter least, and the bands change within kT of the Fermi level. The rise with temperature and the value at 77 K are by Ziman's formula, which at 77 K lay 10 to 80% above the full Boltzmann equation in our tests.", "The mean free path isn't scaled to the converged plasma energy, and its convergence with the mesh for the Fermi surface wasn't checked. With an eighth of the points on the mesh for the Fermi surface, the resistivity comes out within 1%, and the wire's differs by under 1%. The full mesh's density of states is within 3% of the converged one. The phonons' own mesh wasn't refined. The phonons were calculated directly at none of the wavevectors that would double the primitive cell, so an instability there could be missed."]}, "run_times": {"this_property": ["r²SCAN single point (4 atoms, 6×6×6 k-mesh): 4 s on 4 vCPUs (Intel Xeon).", "r²SCAN relaxation, 2 runs (4 atoms, 4 steps): 9 s (15×15×15 k-mesh) and 12 s (9×9×9 k-mesh) on 4 vCPUs (Intel Xeon).", "r²SCAN DFPT electron–phonon coupling with its ground state, Boltzmann resistivity and Eliashberg equations (4 atoms, 9×9×9 k-mesh, 3×3×3 q-mesh, 22×22×22 fine k- and q-mesh): 9.2 min on 16 vCPUs (Intel Xeon).", "Together these used 2.5 vCPU-hours."]}}